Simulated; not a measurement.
{"formula": "SrMnB2O5", "space_group": "Pbca", "property": "electric field gradients and quadrupole couplings", "method": {"name": "r²SCAN+U (U = 1.7 eV on Mn)", "program": "dft", "known_error": "In our tests on 74 crystals, none a known magnet or with a U, 83 quadrupole couplings lay typically 10% from the measured ones, but small ones can be far off, and in four salts with nearly degenerate d orbitals Fe's Mössbauer splittings were mostly 1.6 to 3 times too large."}, "notes": ["The gradients are for atoms at rest. Vzz is the tensor's principal value of largest size. A coupling is the size of eQVzz/h, for the isotope's tabulated quadrupole moment Q (Stone, IAEA, INDC(NDS)-0833, 2021). A site's number counts its element's sites in the structure's order.", "The gradients are those of the magnetic state, whose order, uneven filling of the orbitals or slight distortion can give a site a gradient or an asymmetry that the structure's symmetry forbids. Where it makes a site's atoms differ, the largest is given. An NQR line leaves out the hyperfine field of that order, which would split it.", "The remaining notes are on the crystal's structure and ground state.", "In our tests on oxides of divalent Mn or Ni, the gap in r²SCAN with a U was mostly too narrow, by up to 1.8 eV.", "r²SCAN+U can choose the wrong magnetic order, or give one to a crystal that really has none."], "caution": "Some of these results are doubtful; see the notes after them.", "values": {"sites": {"Sr": {"Vzz_1e21_V_per_m2": -6.6, "asymmetry": 0.92, "isotope": "87Sr", "quadrupole_coupling_size_MHz": 48.7, "highest_NQR_line_MHz": 7.53}, "Mn": {"Vzz_1e21_V_per_m2": 1.96, "asymmetry": 0.59, "isotope": "55Mn", "quadrupole_coupling_size_MHz": 15.6, "highest_NQR_line_MHz": 4.42}, "B1": {"Vzz_1e21_V_per_m2": 2.62, "asymmetry": 0.48, "Vzz_axis": "at 88° to its shortest bond (to O)", "isotope": "11B", "quadrupole_coupling_size_MHz": 2.57, "highest_NQR_line_MHz": 1.33}, "B2": {"Vzz_1e21_V_per_m2": 2.82, "asymmetry": 0.28, "Vzz_axis": "at 88° to its shortest bond (to O)", "isotope": "11B", "quadrupole_coupling_size_MHz": 2.76, "highest_NQR_line_MHz": 1.4}, "O1": {"Vzz_1e21_V_per_m2": -7.85, "asymmetry": 0.26, "isotope": "17O", "quadrupole_coupling_size_MHz": 4.86, "highest_NQR_line_MHz": 1.44}, "O2": {"Vzz_1e21_V_per_m2": 8.32, "asymmetry": 0.22, "isotope": "17O", "quadrupole_coupling_size_MHz": 5.15, "highest_NQR_line_MHz": 1.53}, "O3": {"Vzz_1e21_V_per_m2": 5.63, "asymmetry": 0.96, "isotope": "17O", "quadrupole_coupling_size_MHz": 3.48, "highest_NQR_line_MHz": 0.927}, "O4": {"Vzz_1e21_V_per_m2": -5.49, "asymmetry": 0.8, "isotope": "17O", "quadrupole_coupling_size_MHz": 3.4, "highest_NQR_line_MHz": 0.928}, "O5": {"Vzz_1e21_V_per_m2": -7.5, "asymmetry": 0.21, "isotope": "17O", "quadrupole_coupling_size_MHz": 4.64, "highest_NQR_line_MHz": 1.38}}}, "structure": {"cell": {"a": 5.62, "b": 12.585, "c": 11.649}, "sites": [["Sr", "8c", 0.1044, 0.0921, 0.1179], ["Mn", "8c", 0.1305, 0.2355, 0.8674], ["B", "8c", 0.1243, 0.5109, 0.8775], ["B", "8c", 0.1299, 0.1716, 0.6143], ["O", "8c", 0.0045, 0.726, 0.8072], ["O", "8c", 0.0995, 0.0615, 0.6052], ["O", "8c", 0.1177, 0.0902, 0.3366], ["O", "8c", 0.1733, 0.0647, 0.9035], ["O", "8c", 0.2093, 0.7226, 0.5456]], "relaxed_in": "r²SCAN+U (U = 1.7 eV on Mn)", "starting_structure": "a guess, made by putting other elements into another crystal's structure, and relaxing or resizing it with learned potentials"}, "ground_state": {"method": "r²SCAN+U", "program": "dft", "energy_above_hull_meV_per_atom": 0, "magnetic_order": "antiferromagnetic"}, "notes_on_the_results": {"notes": ["By Löwdin's projections, B1's p orbital along the axis of Vzz holds 0.53 electrons, and the two across it 0.64 each on average; B2's p orbital along the axis of Vzz holds 0.52 electrons, and the two across it 0.64 each on average. These counts move charge from anions to cations, so they compare only between sites with like neighbours, and to about 0.03 electron. In our tests an imbalance of under 0.2 electron followed the gradient poorly.", "Where the asymmetry is near 1, Vzz's sign and axis say little."]}, "run_times": {"this_property": ["r²SCAN+U single point with electric field gradients (72 atoms, 60 k-points, spin-polarised): 77 s on 16 vCPUs (AMD EPYC).", "r²SCAN+U single point (72 atoms, 60 k-points, spin-polarised): 4.2 min on 16 vCPUs (Intel Xeon).", "Together these used 88 vCPU-minutes."]}}